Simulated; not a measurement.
{"step": "cyclo[C(C(CH)(CH3))CHCHC(CH3)CHCH]* → cyclo[C(C(CH)(CH3))CHCHC(CH2)CHCH]* + H*", "face": "Ru(10-11)", "about": "Part of a network of reactions for the thermal atomic layer deposition of Ru on itself. The slab was cut from the crystal at rev-vdW-DF2's lattice (a = 2.711, c = 4.276 Å), and is 6.5 Å thick, with its lowest 50% of atoms held. In rev-vdW-DF2 its surface energy is 10% above that of the lowest face that was tried, (0001). In rev-vdW-DF2's tests of this slab with Cl, CO and an adatom, a finer k-mesh than the energies' moved an energy of adsorption by up to 0.02 eV (1.0%), a wider cell (where the site was the same) by 0.008 eV (0.4%), and more held layers by 0.09 eV (4.8%), where the percentages are of those energies' mean size.", "method": "Plane-wave PAW DFT in our DFT code. rev-vdW-DF2 made the structures and vibrations, from starts that learned potentials proposed, and r²SCAN+rVV10, optB88-vdW and RPBE are single points on those structures. optB88-vdW is close kin to rev-vdW-DF2, so their agreement shows little, and RPBE has no dispersion, so it binds large fragments too weakly. A star marks what is adsorbed. Each fragment is alone in its cell on a clean face, where a film that grows is crowded and rough. Energies are electronic, with no zero-point energy unless they say so. The slab is Ru96, with its lowest 48 atoms held, in a cell of 1.59 nm² by 25 Å, with a dipole correction. Its k-mesh is 2×2 shifted for structures and 2×2 shifted for energies, which are extrapolated from a Gaussian smearing of 0.2 eV. Each energy had a search for lower electronic states. rev-vdW-DF2's also tested for a magnet, and the other methods have spin only where it found one. Wavenumbers are with the slab held still, so by the reduced mass the stretch of a bond to one of its atoms is too low, by up to about half where that atom is much the lighter. Reactants and products are each at their lowest found, and apart, from runs that aren't among those timed here. Atoms count as bonded within 1.22 times the sum of their covalent radii plus 0.1 Å, and hollows of different stacking aren't told apart.", "search": "The learned potential PET-MAD began 18 scans and 40 guesses with the bonds half made, and refined the lowest, which it also tried at 24 other places. Another learned potential climbed from 32 copies of the lowest tops. DFT tried 3 of the lowest paths, and a lower one may exist. Moves between sites and conformers are taken to be faster than the step. One calculator jumped between all these structures, which is the likely cause of any warning on its trajectory's energy.", "known_errors": ["Against 15 barriers of small molecules on Ru, Rh, Ir and NiAl, derived from measurements (three are those of functionals that match molecular beams, one of them RPBE), the mean absolute error was 0.41 eV (46% of the mean size) in rev-vdW-DF2, 0.50 (55%) in r²SCAN+rVV10, 0.35 (39%) in optB88-vdW and 0.16 (18%) in RPBE. On average rev-vdW-DF2 put the 7 from the gas 0.56 eV (77%) too low, the 5 splittings on the surface 0.29 eV (31%) too low and the 3 recombinations 0.28 eV (22%) too high. In rev-vdW-DF2, 29 differences between them of over 0.2 eV (0.87 on average) were 58% off, and 86% had the right sign. So rev-vdW-DF2 missed our pass mark (0.2 eV and 25%, with differences under 50% off and 85% right in sign). RPBE met it. Trends between faces are barely tested. No measured case had a halogen, a precursor or a large ligand, or was on Mo or a silicide.", "A random 162 steps were searched again on PET-MAD alone, about three times as hard and from another seed. In rev-vdW-DF2 its top was over 0.1 eV lower (about 14% of a typical barrier) in 24, and that much higher in 11. Only 10 of the lower ones were converged saddles that lead to the products, and those were at most 0.5 eV lower.", "As a test of the program alone, VASP made r²SCAN+rVV10 single points on the same structures for 1099 steps of smaller fragments without spin. Its barriers differed from our DFT code's by a mean 0.004 eV (0.6% of their mean size), and by at most 0.03."], "outcome": "The top is a saddle that was converged on DFT's forces, with a negative curvature along its mode. DFT relaxations from its two sides gave the structures before and after it. Those could stop at 0.05 eV/Å, so either may be a shelf and no true minimum.", "top_above_the_reactants_eV": {"rev-vdW-DF2": 0.15, "r²SCAN+rVV10": 0.09, "optB88-vdW": 0.35, "RPBE": 0.39, "range": "0.30 eV, 122% of their mean size (0.26 eV without RPBE)"}, "reaction_energy_eV": {"rev-vdW-DF2": -0.56, "r²SCAN+rVV10": -0.69, "optB88-vdW": -0.38, "RPBE": -0.3, "range": "0.39 eV, 81% of their mean size (0.31 eV without RPBE)", "signs": "agree"}, "rates": {"about": "By transition-state theory, at kT/h over the highest in free energy of the top and the two sides, with no tunnelling, diffusion or count of equivalent paths. Where two fragments meet, a constant is per site, and is to be multiplied by both coverages. The adsorbate's atoms vibrate harmonically on a rigid slab, with imaginary modes and those under 50 cm⁻¹ raised to that, which understates the entropy of what is loosely bound.", "°C": [200, 300, 400], "forward": {"rev-vdW-DF2_zero_point_change_to_the_top_eV": -0.2, "rev-vdW-DF2_prefactor_over_the_top_at_300_°C_per_s": "2.5e+12", "log10_rate_constant_per_s": {"rev-vdW-DF2": [12.8, 12.8, 12.8], "r²SCAN+rVV10": [13.0, 13.1, 13.1], "optB88-vdW": [10.7, 11.1, 11.3], "RPBE": [10.3, 10.7, 11.0], "range": [2.7, 2.4, 2.1], "range_without_RPBE": [2.3, 2.0, 1.8]}}, "backward": {"rev-vdW-DF2_zero_point_change_to_the_top_eV": -0.01, "rev-vdW-DF2_prefactor_over_the_top_at_300_°C_per_s": "9.7e+12", "log10_rate_constant_per_s": {"rev-vdW-DF2": [5.5, 6.8, 7.8], "r²SCAN+rVV10": [4.3, 6.0, 7.2], "optB88-vdW": [5.3, 6.7, 7.7], "RPBE": [5.8, 7.1, 8.0], "range": [1.5, 1.1, 0.8], "range_without_RPBE": [1.2, 0.8, 0.6]}}}, "in_rev-vdW-DF2": {"apart": {"cyclo[C(C(CH)(CH3))CHCHC(CH3)CHCH]*": "C to 2 Ru; C to 1 Ru (×6)", "cyclo[C(C(CH)(CH3))CHCHC(CH2)CHCH]*": "C to 3 Ru; C to 1 Ru (×8)", "H*": "H to 3 Ru"}, "along_the_path": {"before": {"eV_against_the_top_on_the_structures_mesh": -0.06, "parting_C14–H16_Å": 1.2, "bonded": "C to 3 Ru; C to 1 Ru (×7); H to 1 Ru; C to 2 Ru"}, "top": {"eV_against_the_top_on_the_structures_mesh": 0.0, "parting_C14–H16_Å": 1.43, "bonded": "C to 3 Ru; C to 1 Ru (×7); H to 1 Ru; C to 2 Ru"}, "after": {"eV_against_the_top_on_the_structures_mesh": -0.37, "parting_C14–H16_Å": 2.18, "bonded": "C to 3 Ru; C to 1 Ru (×7); H to 3 Ru; C to 2 Ru"}}, "at_the_top": {"bonds_to_the_slab_Å": {"C1–Ru(s)": [2.04, 2.17, 2.44], "C3–Ru(s)": [2.2], "C8–Ru(s)": [2.12], "C9–Ru(s)": [2.42], "C11–Ru(s)": [2.2], "C13–Ru(s)": [2.21], "C14–Ru(s)": [2.28], "H16–Ru(s)": [1.75], "C18–Ru(s)": [2.2], "C20–Ru(s)": [2.42, 2.52]}, "own_bonds_Å": {"C1–C3": 1.44, "C3–C4": 1.52, "C3–C8": 1.5, "C8–C9": 1.46, "C9–C11": 1.43, "C11–C13": 1.47, "C13–C14": 1.45, "C13–C18": 1.47, "C8–C20": 1.46, "C18–C20": 1.45}, "bader_charge_e": -0.87, "bader_charges_e": {"C1": -0.39, "C3": -0.07, "C4": 0.03, "C8": -0.09, "C9": -0.1, "C11": -0.11, "C13": -0.08, "C14": -0.1, "C18": -0.1, "C20": -0.15}, "work_function_eV": {"clean": 5.2, "with_it": 4.28}, "d_band_centre_of_the_bonded_atoms_when_clean_eV": -1.37, "largest_move_of_a_slab_atom_Å": 0.17, "wavenumbers_cm-1": "767i 94 114 119 167 179 223 277 282 294 325 335 348 371 420 459 470 507 559 565 602 632 669 711 726 741 776 826 848 881 906 950 978 999 1002 1056 1068 1082 1091 1178 1198 1228 1260 1280 1321 1342 1349 1363 1411 1421 1426 1432 1629 2737 2742 2906 2987 2989 3021 3028 3044 3063 3067", "structure_Å": "C1 0.00 0.00 1.45; H2 -0.24 -0.92 2.05; C3 0.99 0.87 2.04; C4 1.76 0.41 3.26; H5 2.79 0.82 3.28; H6 1.25 0.75 4.18; H7 1.84 -0.68 3.28; C8 0.88 2.35 1.81; C9 -0.39 3.05 1.98; H10 -1.23 2.44 2.29; C11 -0.46 4.47 2.13; H12 -1.30 4.88 2.70; C13 0.76 5.28 2.05; C14 0.69 6.68 2.43; H15 -0.20 6.98 2.99; H16 0.52 7.66 1.40; H17 1.62 7.11 2.83; C18 2.06 4.60 1.92; H19 2.92 5.09 2.39; C20 2.09 3.16 1.78; H21 3.04 2.67 2.11; Ru(s) -0.94 0.51 -0.28; Ru(s) 1.68 0.11 0.08; Ru(s) -0.11 -1.98 0.02; Ru(s) 0.79 2.59 -0.30; Ru(s) -1.27 4.28 0.09; Ru(s) 0.54 6.42 0.17; Ru(s) 2.53 4.71 -0.23; Ru(s) 3.45 2.22 0.03"}}, "notes": ["Whatever has over nine atoms other than H is in a wider cell than the rest. Each energy is taken against its own cell's clean slab."], "run_times": ["a search for a fragment's poses with the learned potential PET-MAD (117 atoms): 810 s on 16 vCPUs (Intel Xeon).", "a search for a step's saddles with the learned potential PET-MAD (117 atoms): 551 s on 16 vCPUs (AMD EPYC).", "rev-vdW-DF2 search for a saddle and its ends in our DFT code, with the learned potential PET-MAD choosing the steps (117 atoms): 2,458 s on 16 vCPUs (Intel Xeon).", "rev-vdW-DF2 relaxation of a slab in our DFT code (96 atoms): 107 s on 16 vCPUs (Intel Xeon).", "rev-vdW-DF2 single point on a slab in our DFT code, with a search for lower electronic states, 3 runs (96 to 117 atoms): 45 to 528 s each on 16 vCPUs (AMD EPYC, Intel Xeon).", "r²SCAN+rVV10 single point on a slab in our DFT code, with a search for lower electronic states, 2 runs (96 to 117 atoms): 422 to 535 s each on 16 vCPUs (AMD EPYC, Intel Xeon).", "optB88-vdW single point on a slab in our DFT code, with a search for lower electronic states, 2 runs (96 to 117 atoms): 58 to 151 s each on 16 vCPUs (AMD EPYC, Intel Xeon).", "RPBE single point on a slab in our DFT code, with a search for lower electronic states, 2 runs (96 to 117 atoms): 39 to 117 s each on 16 vCPUs (AMD EPYC, Intel Xeon).", "searches for saddles and their ends with a learned potential, and not DFT (117 atoms): 18 s on one shared H100.", "rev-vdW-DF2 force constants of an adsorbate by finite differences in our DFT code, 4 runs (117 atoms): 944 to 2,483 s each on 16 vCPUs (AMD EPYC, Intel Xeon)."]}